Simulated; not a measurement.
{"formula": "HfFeB3", "space_group": "Cmcm", "property": "relaxed structure and formation energy", "method": {"name": "r²SCAN", "program": "dft", "known_error": "On magnetic metals in our tests, it missed measured formation enthalpies by 0.08 eV per atom and volumes by 2% on average. Its competing phases and elements may have used any of our builds. Put on one zero, their energies agreed within 0.13 meV per atom in nine of ten, but about one magnetic run in fifty ended in another state."}, "notes": ["A learned potential took the relaxation's first steps, and DFT finished it. No distortion of lower symmetry was looked for, except any that an order of spins or orbitals brings, so the crystal may be unstable against one.", "The values with spin–orbit coupling rest on a further run, with no atom moved and the spins started along c. All the others leave it out.", "The hull is built from a list of measured and predicted phases of these elements, in the same method. Most of those were relaxed by a learned potential and then loosely by DFT, which in a few left the potential's cell as it was.", "In our tests the cohesive energies of 22 transition metals missed by 0.4 eV per atom on average, and a compound carries its elements' errors in proportion.", "The states at the Fermi level are averaged over about 0.1 eV.", "A label such as B1 counts that element's sites, in the structure's order.", "The formation energy is relative to hcp Hf, ferromagnetic bcc Fe and α-rhombohedral B.", "Our list of phases has no other structure of this formula, so none was compared.", "r²SCAN puts the magnetic metals Cr, Fe and Co too low in energy beside many of their compounds, so one that has been made can seem unstable, most of all where that element is among its competing phases. In our tests, the formation energies of CoSb, Co₂P, Zr₂Co, HfCo₂, FeGe, FeSi and Cr₃Si lay about 0.1 to 0.2 eV per atom above measured ones, but those of Pt's alloys with Cr or Fe (CrPt₃, FePt, FePt₃ and Fe₃Pt) lay about as far below.", "r²SCAN can give a metal moments that are too large, or that the real one lacks, and can choose the wrong order."], "caution": "Some of these results are doubtful; see the notes after them.", "structure": {"cell": {"a": 3.358, "b": 18.104, "c": 3.071}, "sites": [["Hf", "4c", 0, 0.0761, 0.25], ["Fe", "4c", 0, 0.7943, 0.25], ["B", "4c", 0, 0.3718, 0.25], ["B", "4c", 0, 0.475, 0.25], ["B", "4c", 0, 0.6791, 0.25]], "relaxed_in": "r²SCAN", "before_relaxation": {"source": "a calculated one from the Alexandria database", "space_group": "Cmcm", "cell": {"a": 3.351, "b": 17.983, "c": 3.073}, "sites": [["Hf", "4c", 0, 0.0768, 0.25], ["Fe", "4c", 0, 0.7939, 0.25], ["B", "4c", 0, 0.37, 0.25], ["B", "4c", 0, 0.4747, 0.25], ["B", "4c", 0, 0.6811, 0.25]]}}, "values": {"formation_energy_eV_per_atom": -0.646, "energy_above_hull_meV_per_atom": 102, "cohesive_energy_eV_per_atom": 6.57, "band_gap_eV": 0.0, "states_at_fermi_level_per_eV_per_atom": 0.21, "unenhanced_sommerfeld_coefficient_mJ_per_K2_per_mol_of_atoms": 0.48, "density_g_per_cm3": 9.49, "volume_Å3_per_atom": 9.34, "magnetic_order": "antiferromagnetic", "kind_of_order_is_decided_in_this_method": true, "net_moment_μB_per_formula_unit": 0.0, "formation_energy_with_spin_orbit_eV_per_atom": -0.646, "band_gap_with_spin_orbit_eV": 0.0, "states_at_fermi_level_with_spin_orbit_per_eV_per_atom": 0.2, "dimensions_of_bonding": 3, "is_polar": false, "nearest_neighbours_Å": {"B–B": 1.78, "Fe–B": 2.08, "Hf–B": 2.46}, "neighbours": {"Hf": "12 B (8 at 2.46, 2 at 2.48 and 2 at 2.51 Å), 2 Fe at 2.80 Å and 6 Hf (2 at 3.07, 2 at 3.15 and 2 at 3.36 Å)", "Fe": "7 B (1 at 2.08, 2 at 2.19 and 4 at 2.33 Å), 4 Fe at 2.78 Å and 2 Hf at 2.80 Å", "B1": "3 B (2 at 1.79 and 1 at 1.87 Å), 2 Fe at 2.19 Å and 4 Hf at 2.46 Å", "B2": "3 B (2 at 1.78 and 1 at 1.87 Å) and 6 Hf (4 at 2.46 and 2 at 2.48 Å)", "B3": "2 B at 1.79 Å (118° apart), 5 Fe (1 at 2.08 and 4 at 2.33 Å) and 2 Hf at 2.51 Å"}, "lowest_mixture_of_other_formulas": [{"formula": "HfB2", "space_group": "P6/mmm", "share_of_atoms": 0.6, "formation_energy_eV_per_atom": -1.07, "structure_is_from": "the Materials Project"}, {"formula": "FeB", "space_group": "Cmcm", "share_of_atoms": 0.4, "formation_energy_eV_per_atom": -0.265, "structure_is_from": "the Materials Project"}], "energy_above_that_mixture_meV_per_atom": 102}, "notes_on_the_results": {"notes": ["In its magnetic order, a distortion strains the crystal by up to 0.3% and shifts atoms by up to 0.02 Å, which is averaged out in the structure that is given.", "It has no gap, as the valence and conduction bands overlap, by at least 0.29 eV.", "With spin–orbit coupling it has no gap, as the valence and conduction bands overlap by at least 0.27 eV. Without it there is none, as they overlap by at least 0.29 eV. The two overlaps come from different k-points, so a change in them needn't all be the coupling's."]}, "run_times": {"relaxation_and_ground_state": ["The learned potential PET-OMat, first guess at the structure, which DFT may not use (10 atoms): 14 s on 4 vCPUs (AMD EPYC).", "r²SCAN single point, 7 runs (10 atoms): from 15 s (96 k-points, spin-polarised) to 43 s (480 k-points, spin-polarised, light settings) on 4 vCPUs (Intel Xeon), summing to 3.2 min.", "r²SCAN single point, 13 runs (spin-polarised): from 9 s (10 atoms, 960 k-points) to 51 s (20 atoms, 288 k-points, light settings) on 16 vCPUs, summing to 4.3 min.", "r²SCAN relaxation, 6 runs (spin-polarised): from 12 s (10 atoms, 336 k-points, 8 steps) to 19 s (20 atoms, 180 k-points, 7 steps) on 16 vCPUs (AMD EPYC), summing to 92 s.", "r²SCAN single point with band energies, 3 runs (20 atoms, 448 k-points, spin-polarised): from 19 s (bands at 30 k-points) to 48 s (bands at 54 k-points) on 16 vCPUs, summing to 1.7 min.", "r²SCAN single point with density of states (20 atoms, 120 k-points, 960-point k-mesh for the density of states, spin-polarised): 70 s on 16 vCPUs (Intel Xeon).", "r²SCAN+SOC single point with density of states (20 atoms, 120 k-points, 960-point k-mesh for the density of states): 93 s on 16 vCPUs (AMD EPYC).", "r²SCAN+SOC single point with band energies (20 atoms, 120 k-points, bands at 16 k-points): 48 s on 16 vCPUs (Intel Xeon).", "Together these used 3.2 vCPU-hours."]}}